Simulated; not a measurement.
{"formula": "Fe5Ga2Al", "space_group": "I4/mmm", "property": "optical response and colour of a metal", "method": {"name": "r²SCAN", "program": "dft", "known_error": "In our tests on 21 metals, its reflectance near 633 nm missed the measured one by 4 percentage points in the median, but by 19 to 28 in copper, TiN and AuAl₂, and in an earlier test by 38 in VN."}, "notes": ["The spectrum is that of independent particles, without local fields or spin–orbit coupling. The free electrons' damping isn't calculated, but taken as 0.1 eV. The transitions between bands are smeared by 0.1 eV, and their lifetimes, which would smooth peaks and dips, are left out.", "A reflectance is a flat surface's at normal incidence, and the colour is that of its mirror reflection in daylight. They and ε are means over polarisations. The film is free-standing and has that mean ε, and the sunlight is AM1.5G. The sphere is far smaller than the wavelength, and a value for a range is a mean over photon energy. The dip is the lowest clear local minimum from 390 to 750 nm, and its place is only rough.", "These are the figures of the magnetic order that is given, and can change much with that order. The plasma energy and colour can be far off if the moments are false.", "The lowest plasmon is taken as the first energy at which ε₁ rises through zero with an ε₂ under 2, or under 5 if that zero is sharp. The strongest peak of energy loss can lie far higher. Over 8 eV ε₁ often grazes zero, so the plasmon can be many eV wide, and another zero could have counted. Its energy hasn't been tested against measurement.", "The remaining notes are on the crystal's structure and ground state.", "r²SCAN puts the magnetic metals Cr, Fe and Co too low in energy beside many of their compounds, so one that has been made can seem unstable, most of all where that element is among its competing phases.", "r²SCAN can give a metal moments that are too large, or that the real one lacks, and can choose the wrong order."], "structure": {"cell": {"a": 4.345, "c": 10.667}, "sites": [["Fe", "2a", 0, 0, 0], ["Fe", "8g", 0, 0.5, 0.1236], ["Ga", "4e", 0, 0, 0.2447], ["Al", "2b", 0, 0, 0.5]], "relaxed_in": "r²SCAN", "starting_structure": "a calculated one from the Alexandria database"}, "values": {"unscreened_plasma_energy_of_free_electrons_eV": 5.73, "least_unscreened_plasma_energy_over_polarisations_eV": 5.03, "polarisation_of_plasmon_and_onset": "across c", "lowest_plasmon_eV": 18.11, "interband_onset_eV": null, "reflectance_percent": {"450 nm": 51, "550 nm": 49, "633 nm": 47, "650 nm": 48}, "permittivity_at_633_nm": {"ε1": 1.1, "ε2": 15}, "dip_in_reflectance": {"wavelength_nm": 630, "reflectance_percent": 47}, "interband_ε2": {"0.5 eV": 42, "0.75 eV": 29, "1 eV": 23, "1.25 eV": 17, "1.5 eV": 15, "2 eV": 15, "3 eV": 12, "5 eV": 8.0}, "colour_CIELAB": {"L*": 76, "a*": -2, "b*": -2, "C*": 3}, "sunlight_absorbed_by_an_opaque_piece_percent": 40, "daylight_through_a_10_nm_film_percent": 27, "width_of_hyperbolic_range_eV": 0.0, "absorption_of_a_small_sphere_in_water_um2_per_um3": {"400 to 700 nm": 17, "700 to 1350 nm": 7.2}, "mean_interband_ε2_from_800_to_2500_nm": 24}, "ground_state": {"method": "r²SCAN", "program": "dft", "energy_above_hull_meV_per_atom": 91, "magnetic_order": "ferromagnetic"}, "notes_on_the_results": {"notes": ["The free electrons' plasma energy is 5.73 eV (6.1 across c and 5.0 along c). The plasmon is given for light polarised across c, where the crystal conducts best. That polarisation's ε₁ first rises through zero at 1.92 eV, but with an ε₂ of 16 that is too damped to count as a plasmon. The lowest zero that is sharp, or has little loss, is the plasmon at 18.11 eV.", "Up to 8 eV, the mean ε₂ of the transitions between bands has local peaks of 18 at 2.4 eV and 10 at 5.9 eV. For light polarised across c, the ε₂ of the transitions between bands is already over 1 at 0.3 eV, the lowest energy that is looked at, so no onset is given. A clear window, in which it stays under 1 just above the plasmon, is looked for only where the plasmon lies under 5 eV.", "At 633 nm, depending on the polarisation, it reflects 50% across c and 42% along c, a contrast of 7 points by the unrounded values.", "The absorption of a small sphere of it in water has no strong, clear peak between 0.5 and 5 eV, but rises to 47 μm² per μm³ by 5 eV. The sphere's plasmon needs ε₁ near −3.5 and a small ε₂.", "From 5.94 eV to 6.40 eV, ε₁ is negative for one polarisation and positive for another, and that is the widest of several such stretches. But to count as hyperbolic it has to be larger in size than ε₂ in both, and no such range is 0.05 eV wide. Within that stretch it comes nearest at 6.21 eV, where ε is −1.6 + 9.7i across c and 1.5 + 8.9i along c."]}, "run_times": {"this_property": ["r²SCAN single point with independent-particle optics (8 atoms, 864 k-points, 58 empty bands, spin-polarised): 25 min on 4 vCPUs (AMD EPYC)."]}}